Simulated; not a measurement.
{"material": "amorphous SiO₂/largely crystalline HfO₂ with an oxide layer of 50% Ta and 50% Zr, at 10.9×10¹⁴ cations/cm²", "family": "thinner and thicker dipole layers between amorphous silica and largely crystalline hafnia", "design": {"dopant": "Ta", "codopant": "Zr", "share": 50, "cations": 12}, "added_cations_1e14_per_cm2": {"Ta": 5.44, "Zr": 5.44}, "method": "Learned potentials made this structure. NEP89 quenched the two films, and PET-MAD relaxed them, and then, with every mass set to 25 u, melted the middle of the stack at 5000 K, held it at 3200 K for 4.5 ps, cooled it to 1400 K in 9 ps and then to 100 K, and relaxed it. r²SCAN at 500 eV (PAW, Γ point, dipole correction) then relaxed it for up to 12 steps, towards 0.12 eV/Å. Atoms tagged 0 stayed where the potentials put them, and those tagged 2 moved as one body. The undoped stacks' and crystalline oxides' values were calculated beforehand in the DFT code, with the same PAW files. A threshold shift is the vacuum step of a blank, which is the same stack with a layer of HfO₂, less this stack's. The blank's layer has as many cations as this one. What HSE06 adds to the blank is taken from a blank with eight. No cell was tested for whether bonds still join the silica to the hafnia.", "check_against_measurements": "At this dose the method failed its check. With La, Al and Y, mean shifts from the blank were 0.37 V off, where predicting no shift gives 0.29, though the three came out in the measured order. From the stack with no layer, which wasn't the check's zero, they were 0.20 V off. The measured values were interpolated or scaled from other doses, and the other elements and quantities are unchecked at this one. Measured with Ta alone, in other stacks: about +0.1 V from a cap of unknown dose (Sato et al., VLSI Symposium 2008). No measured shift was compared for Zr.", "limits": "There is no silicon channel, gate metal or fixed charge, and the layer was put at the interface by hand. The potentials have no explicit long-range electrostatics. PET-MAD's energies favour large dipoles more than r²SCAN's do, so it probably exaggerates differences between layers. The slab's free faces can set its gap. The melt's height is fixed by an assumed volume for each oxide, which the added thickness mostly repeats.", "note": "This is one small glass. Its step scatters from glass to glass by 0.6 to 1.2 V, depending on the layer, so only the mean of many is a prediction. A state's shares are as the DFT code divides it among the atoms, and another division would give other shares.", "zero_of_the_shifts": "The blank only adds HfO₂ to HfO₂, which should shift nothing, yet its vacuum step lies 0.41 ± 0.05 V from that of the stack with no layer, for an unknown cause. So the zero of these shifts is unsure by about that much, and those from the blank were mostly more negative than the measured ones. This layer's mean shift is negative from the blank and positive from the stack with no layer, so the calculation doesn't show which way it moves a threshold.", "threshold_shift_of_all_cells_V": {"mean": -0.177, "standard_error": 0.065, "cells": 128, "mean_from_the_stack_with_no_layer": 0.232}, "r2SCAN": {"vacuum_step_hafnia_less_silica_eV": -1.683, "slab_gap_eV": 4.03, "highest_filled_state_shares": {"Si": 0.0, "O": 0.95, "Hf": 0.04, "Zr": 0.0, "Ta": 0.0}, "lowest_empty_state_shares": {"Si": 0.0, "O": 0.33, "Hf": 0.08, "Zr": 0.19, "Ta": 0.4}, "threshold_shift_V": 0.23, "largest_force_left_eV_per_angstrom": 0.112, "dopants": {"Ta": {"effective_coordination_number": 4.92, "oxygen_bond_angstrom": 1.938, "share_of_its_oxygens_on_Si": 0.27, "share_of_its_oxygens_on_Hf": 0.37}, "Zr": {"effective_coordination_number": 5.57, "oxygen_bond_angstrom": 2.095, "share_of_its_oxygens_on_Si": 0.42, "share_of_its_oxygens_on_Hf": 0.26}}, "Si_O_Si_bridges": 40, "oxygens_on_one_Si": 16, "O_O_bonds": 0}, "structure_from_the_learned_potentials": {"cell_angstrom": [10.5, 10.5, 31.0], "elements": "Si O Si O O O O O O Si O O Si O O O Si O O O Si O O O Si O O O O O Si O Si Si Si Si Si Si O O O O O Si Si O O O Si O O Si O Si Si O O Si O Si O O O O Si O O O O O Si O O O O Hf O O O O Hf O O Hf O Hf Hf O O O O O Hf O Hf O Hf O Hf Hf Hf O Hf O Hf O Hf O Hf O O Hf O O Hf O Hf O O O O O O Hf Hf Hf Hf O O O O Hf O O O O O O O O O Hf O O O O Zr O O O O Ta Ta O O O O Ta O O O O Zr O O O O O Ta O O O O O Zr Ta Zr Ta Zr O O O Zr", "tags": "110101100111101110000000111110101111000111001001001010011001101110010001122221121222121211112112111212122211222112112211121112211222222211112212111111111111111111111111111111111111111", "positions_angstrom": [[10.18, 5.775, 14.224], [0.115, 2.98, 12.277], [9.562, 9.841, 6.547], [10.366, 8.27, 11.78], [8.583, 8.67, 5.938], [10.048, 1.649, 14.21], [2.347, 1.443, 12.007], [3.155, 3.699, 8.102], [9.185, 4.072, 5.842], [2.189, 6.695, 10.702], [4.5, 9.092, 10.135], [9.054, 10.418, 12.345], [8.014, 8.164, 9.665], [2.905, 9.26, 7.834], [6.958, 8.775, 10.701], [5.897, 3.206, 10.292], [3.055, 9.328, 9.43], [1.441, 1.63, 7.537], [7.373, 2.01, 6.021], [2.531, 6.176, 7.552], [7.741, 3.559, 6.473], [5.068, 5.57, 7.831], [2.299, 7.861, 5.611], [6.284, 1.317, 8.293], [1.679, 1.278, 10.564], [1.431, 2.7, 9.83], [9.192, 9.271, 9.74], [5.23, 4.863, 12.464], [2.131, 4.197, 19.727], [8.574, 0.166, 7.563], [5.391, 6.283, 13.231], [7.752, 3.458, 8.128], [5.512, 8.81, 11.354], [6.988, 2.5, 9.26], [5.834, 3.428, 11.966], [6.359, 10.389, 13.887], [7.122, 0.737, 7.036], [2.515, 6.272, 5.934], [0.587, 4.054, 7.557], [2.71, 0.356, 9.756], [4.911, 2.279, 12.692], [3.277, 5.727, 9.928], [2.121, 0.061, 5.633], [1.067, 1.28, 5.968], [9.928, 6.74, 11.352], [4.037, 5.784, 5.457], [10.129, 0.573, 5.634], [2.098, 8.165, 10.002], [3.575, 5.255, 8.386], [0.416, 9.106, 7.058], [7.393, 3.401, 12.412], [7.108, 8.424, 6.637], [9.579, 5.953, 12.731], [5.492, 5.781, 6.271], [1.964, 9.177, 6.508], [5.542, 9.998, 12.511], [5.255, 7.405, 12.06], [1.657, 3.068, 8.274], [7.347, 8.009, 8.197], [0.593, 2.853, 13.828], [8.649, 6.803, 10.328], [6.373, 9.893, 6.478], [2.47, 6.942, 12.267], [0.688, 6.052, 10.596], [9.885, 9.69, 11.148], [0.985, 2.749, 5.259], [1.237, 5.369, 5.386], [8.15, 1.901, 10.226], [6.233, 7.219, 6.005], [6.572, 4.59, 5.945], [0.334, 4.105, 5.956], [6.718, 6.445, 14.12], [7.681, 9.437, 21.929], [2.314, 8.131, 23.92], [0.551, 3.197, 25.735], [4.063, 7.017, 24.207], [5.809, 5.61, 23.721], [0.543, 1.519, 21.945], [4.065, 6.774, 22.044], [7.567, 0.39, 25.672], [5.912, 0.152, 21.63], [4.059, 3.201, 25.734], [0.558, 0.388, 25.678], [4.057, 1.766, 24.209], [9.307, 3.413, 20.041], [0.563, 7.014, 24.214], [9.297, 5.106, 21.615], [7.555, 3.2, 25.731], [5.819, 6.818, 20.118], [0.614, 6.739, 22.051], [9.192, 9.028, 19.87], [0.147, 4.253, 14.53], [9.305, 4.35, 25.308], [0.004, 0.721, 19.561], [5.711, 5.433, 21.585], [2.301, 0.354, 23.723], [9.286, 0.198, 21.423], [4.026, 9.503, 21.668], [1.977, 0.111, 18.321], [2.305, 4.349, 25.308], [2.217, 0.042, 21.662], [5.807, 2.882, 23.913], [0.462, 7.905, 20.377], [4.056, 5.641, 25.675], [0.553, 1.764, 24.206], [4.069, 8.449, 25.735], [7.551, 7.933, 20.572], [0.412, 9.404, 21.812], [5.808, 4.351, 25.302], [7.563, 8.45, 25.733], [5.814, 8.134, 23.912], [4.178, 8.198, 20.166], [8.126, 0.988, 19.685], [9.306, 5.61, 23.728], [2.282, 5.401, 21.666], [2.056, 9.241, 19.975], [9.316, 9.602, 25.304], [9.316, 8.132, 23.92], [3.952, 4.221, 21.785], [3.919, 9.346, 18.395], [7.61, 1.52, 22.044], [0.568, 8.446, 25.741], [6.659, 5.75, 17.077], [4.076, 2.742, 20.398], [0.667, 2.583, 20.066], [7.558, 1.766, 24.202], [5.816, 9.599, 25.304], [4.084, 5.81, 18.133], [0.612, 4.174, 21.674], [5.81, 0.357, 23.721], [7.554, 5.642, 25.68], [7.563, 7.017, 24.208], [4.06, 0.39, 25.677], [2.304, 2.878, 23.923], [9.312, 0.356, 23.717], [2.299, 5.606, 23.725], [1.426, 2.097, 17.959], [2.249, 8.254, 15.87], [0.425, 9.644, 17.535], [4.048, 2.938, 18.354], [0.557, 5.639, 25.685], [2.314, 9.599, 25.309], [4.037, 1.481, 22.116], [9.305, 2.884, 23.915], [8.645, 8.4, 17.092], [1.905, 4.526, 16.883], [8.783, 2.062, 12.092], [7.073, 3.205, 18.197], [5.146, 0.251, 14.934], [7.395, 9.283, 14.534], [6.587, 10.479, 17.626], [2.253, 5.58, 18.339], [2.645, 7.776, 14.053], [2.382, 6.756, 20.123], [8.871, 0.667, 16.324], [5.558, 8.277, 16.32], [0.329, 0.42, 10.709], [7.388, 2.768, 20.01], [2.092, 2.398, 14.476], [9.269, 6.418, 15.431], [7.425, 1.102, 13.718], [7.463, 4.167, 21.526], [8.873, 10.263, 18.084], [5.991, 9.238, 20.129], [0.865, 6.907, 18.112], [7.491, 6.656, 22.122], [9.268, 6.544, 20.239], [2.521, 1.352, 20.099], [5.535, 4.379, 17.713], [4.738, 3.742, 16.164], [5.733, 1.622, 20.227], [10.248, 9.197, 14.761], [5.629, 4.154, 19.898], [4.168, 6.699, 14.273], [0.244, 7.912, 16.31], [5.038, 9.936, 16.893], [7.29, 7.239, 15.872], [9.039, 0.057, 14.589], [3.514, 1.063, 13.463], [2.957, 9.549, 13.507], [0.967, 6.744, 14.475], [3.305, 0.671, 16.75], [2.909, 2.726, 16.659]]}, "structure_after_r2SCAN": {"cell_angstrom": [10.5, 10.5, 31.0], "elements": "Si O Si O O O O O O Si O O Si O O O Si O O O Si O O O Si O O O O O Si O Si Si Si Si Si Si O O O O O Si Si O O O Si O O Si O Si Si O O Si O Si O O O O Si O O O O O Si O O O O Hf O O O O Hf O O Hf O Hf Hf O O O O O Hf O Hf O Hf O Hf Hf Hf O Hf O Hf O Hf O Hf O O Hf O O Hf O Hf O O O O O O Hf Hf Hf Hf O O O O Hf O O O O O O O O O Hf O O O O Zr O O O O Ta Ta O O O O Ta O O O O Zr O O O O O Ta O O O O O Zr Ta Zr Ta Zr O O O Zr", "tags": "110101100111101110000000111110101111000111001001001010011001101110010001122221121222121211112112111212122211222112112211121112211222222211112212111111111111111111111111111111111111111", "positions_angstrom": [[10.129, 5.771, 13.994], [0.068, 3.088, 12.07], [9.562, 9.841, 6.547], [10.432, 8.25, 11.55], [8.583, 8.67, 5.938], [10.112, 1.663, 13.993], [2.149, 1.196, 12.031], [3.155, 3.699, 8.102], [9.185, 4.072, 5.842], [2.338, 6.721, 10.684], [4.831, 9.031, 9.817], [9.329, 10.533, 12.108], [8.081, 8.042, 9.609], [2.905, 9.26, 7.834], [7.094, 8.301, 10.845], [5.825, 3.186, 10.209], [3.303, 9.362, 9.375], [1.441, 1.63, 7.537], [7.373, 2.01, 6.021], [2.531, 6.176, 7.552], [7.741, 3.559, 6.473], [5.068, 5.57, 7.831], [2.299, 7.861, 5.611], [6.284, 1.317, 8.293], [1.836, 1.156, 10.452], [1.546, 2.628, 9.829], [9.091, 9.291, 9.647], [5.069, 4.823, 12.311], [2.008, 4.277, 19.249], [8.574, 0.166, 7.563], [5.265, 6.242, 13.051], [7.752, 3.458, 8.128], [5.592, 8.674, 11.188], [6.952, 2.507, 9.219], [5.718, 3.394, 11.866], [6.438, 10.378, 13.57], [7.122, 0.737, 7.036], [2.515, 6.272, 5.934], [0.587, 4.054, 7.557], [3.11, 0.409, 9.796], [4.795, 2.22, 12.56], [3.408, 5.74, 9.928], [2.121, 0.061, 5.633], [1.067, 1.28, 5.968], [10.077, 6.709, 11.103], [4.037, 5.784, 5.457], [10.129, 0.573, 5.634], [2.418, 8.248, 10.137], [3.575, 5.255, 8.386], [0.416, 9.106, 7.058], [7.273, 3.448, 12.336], [7.108, 8.424, 6.637], [9.66, 5.925, 12.462], [5.492, 5.781, 6.271], [1.964, 9.177, 6.508], [5.635, 9.948, 12.226], [4.968, 7.408, 11.944], [1.657, 3.068, 8.274], [7.347, 8.009, 8.197], [0.564, 2.922, 13.601], [8.879, 6.684, 10.007], [6.373, 9.893, 6.478], [2.394, 6.821, 12.286], [0.869, 6.09, 10.363], [10.015, 9.684, 10.905], [0.985, 2.749, 5.259], [1.237, 5.369, 5.386], [8.125, 1.905, 10.164], [6.233, 7.219, 6.005], [6.572, 4.59, 5.945], [0.334, 4.105, 5.956], [6.669, 6.479, 13.786], [7.563, 9.428, 21.505], [2.193, 8.094, 23.476], [0.43, 3.16, 25.291], [3.942, 6.98, 23.763], [5.687, 5.574, 23.277], [0.424, 1.515, 21.509], [3.959, 6.767, 21.621], [7.446, 0.354, 25.228], [5.81, 0.15, 21.193], [3.938, 3.164, 25.29], [0.436, 0.352, 25.234], [3.936, 1.729, 23.765], [9.199, 3.442, 19.6], [0.442, 6.977, 23.77], [9.194, 5.092, 21.168], [7.434, 3.163, 25.287], [5.702, 6.838, 19.688], [0.499, 6.719, 21.589], [9.093, 9.044, 19.471], [0.003, 4.246, 14.362], [9.184, 4.313, 24.864], [-0.106, 0.758, 19.128], [5.597, 5.445, 21.144], [2.18, 0.317, 23.28], [9.182, 0.196, 21.006], [3.905, 9.504, 21.236], [1.897, 0.151, 17.874], [2.184, 4.312, 24.865], [2.088, 0.046, 21.215], [5.686, 2.845, 23.47], [0.342, 7.905, 19.922], [3.934, 5.604, 25.231], [0.432, 1.727, 23.762], [3.948, 8.412, 25.291], [7.439, 7.939, 20.151], [0.311, 9.404, 21.376], [5.687, 4.314, 24.859], [7.441, 8.413, 25.289], [5.692, 8.097, 23.468], [4.067, 8.242, 19.734], [8.03, 1.0, 19.297], [9.185, 5.573, 23.284], [2.179, 5.416, 21.216], [1.941, 9.272, 19.52], [9.195, 9.565, 24.86], [9.195, 8.095, 23.476], [3.828, 4.222, 21.334], [3.83, 9.546, 18.01], [7.495, 1.508, 21.624], [0.446, 8.41, 25.297], [6.594, 5.782, 16.739], [3.981, 2.729, 19.979], [0.556, 2.612, 19.614], [7.437, 1.729, 23.758], [5.695, 9.562, 24.86], [4.015, 5.817, 17.742], [0.521, 4.163, 21.223], [5.689, 0.32, 23.277], [7.433, 5.606, 25.237], [7.442, 6.98, 23.764], [3.938, 0.354, 25.233], [2.183, 2.841, 23.479], [9.19, 0.32, 23.273], [2.178, 5.569, 23.281], [1.338, 2.135, 17.54], [2.226, 8.027, 15.871], [0.341, 9.657, 17.176], [3.99, 2.916, 17.949], [0.436, 5.602, 25.242], [2.193, 9.563, 24.865], [3.928, 1.466, 21.671], [9.184, 2.847, 23.471], [8.558, 8.402, 16.769], [1.807, 4.635, 16.47], [8.734, 2.186, 11.986], [6.979, 3.198, 17.77], [5.252, 0.293, 14.615], [7.479, 9.27, 14.206], [6.558, 10.532, 17.243], [2.168, 5.684, 17.922], [2.654, 7.679, 14.027], [2.341, 6.813, 19.701], [8.864, 0.679, 15.962], [5.479, 8.347, 15.98], [0.594, 0.157, 10.228], [7.283, 2.786, 19.584], [2.071, 2.562, 14.229], [9.15, 6.448, 15.118], [7.498, 1.082, 13.399], [7.352, 4.159, 21.102], [8.79, 10.308, 17.714], [5.884, 9.26, 19.692], [0.633, 6.912, 17.884], [7.361, 6.645, 21.683], [9.123, 6.551, 19.824], [2.405, 1.382, 19.671], [5.457, 4.404, 17.316], [4.656, 3.794, 15.763], [5.639, 1.638, 19.81], [10.39, 9.201, 14.488], [5.538, 4.162, 19.476], [4.137, 6.546, 14.224], [0.106, 7.874, 16.069], [5.004, 10.025, 16.515], [7.211, 7.269, 15.54], [9.149, 0.017, 14.253], [3.437, 1.024, 13.453], [3.047, 9.454, 13.564], [0.911, 6.7, 14.367], [3.22, 0.746, 16.16], [2.806, 2.845, 16.289]]}, "run_times": ["melt and quench of 2 cells with the learned potential PET-MAD, 64 runs (183 atoms): 2,191 to 5,471 s each on 4 vCPUs (AMD EPYC, Intel Xeon).", "r²SCAN relaxation, 128 runs (183 atoms): 156 to 1,100 s each on 16 vCPUs (AMD EPYC, Intel Xeon).", "HSE06 single point, 4 runs (183 atoms): 549 to 808 s each on 16 vCPUs (AMD EPYC)."]}